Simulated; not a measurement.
{"material": "amorphous Si₆₀C₄₀ at 2.417 g/cm³", "nominal_atomic_percent": {"C": 40.0, "Si": 60.0}, "how_its_cells_were_made": "Learned potentials (NEPs) cooled 6 melts of about 100 atoms (starting temperature 3200 to 3600 K) at 7.2 to 500 K/ps, at the stated density. Of several coolings of each, the amorphous one of lowest energy was annealed by the learned potential PET-MAD. The amorphous ones were 1 from NEP89 and 5 from the NEP fitted to PBEsol. VASP, in r²SCAN+rVV10 without spin, then relaxed each glass's atoms at 0 K. Springs hindered gas molecules from forming while it was hot. The density is an input. So fast a quench leaves far more dangling bonds than a real film has, and the composition may really crystallise or unmix.", "cell": "Number 5 of 6. One cell's values scatter about the glass's.", "atoms_in_the_cell": {"C": 40, "Si": 60}, "structure": {"method": "A learned potential's quench, last relaxed in r²SCAN+rVV10 by our DFT code.", "cubic_cell_side_angstrom": 11.416, "positions_angstrom": {"C": [[9.37, 1.33, 2.19], [8.15, 9.73, 8.12], [4.77, 10.66, 0.69], [6.92, 7.61, 10.03], [4.34, 2.22, 4.79], [1.74, 10.94, 10.73], [11.22, 10.84, 4.16], [5.49, 0.3, 6.95], [8.37, 10.83, 5.63], [10.51, 2.93, 8.18], [2.53, 0.04, 2.3], [1.36, 2.0, 9.24], [5.13, 9.74, 9.16], [4.67, 1.36, 9.79], [10.14, 0.21, 9.86], [8.23, 4.43, 6.85], [0.34, 4.48, 10.54], [9.8, 2.06, 5.34], [9.03, 6.02, 0.4], [2.8, 2.74, 0.43], [2.61, 11.11, 8.16], [7.38, 11.36, 10.97], [1.39, 2.13, 3.61], [5.41, 3.72, 7.85], [5.38, 10.68, 4.03], [9.79, 6.07, 8.97], [2.68, 11.27, 5.32], [1.44, 2.49, 6.29], [10.65, 4.39, 2.04], [7.77, 1.54, 8.17], [0.09, 8.92, 8.72], [0.33, 1.76, 0.65], [0.37, 7.25, 11.42], [9.08, 3.04, 10.96], [11.22, 10.26, 1.19], [8.51, 7.31, 5.94], [11.28, 0.04, 7.05], [7.04, 1.71, 4.04], [9.32, 8.74, 10.69], [8.14, 10.47, 2.62]], "Si": [[7.76, 0.5, 1.4], [1.66, 0.48, 6.75], [4.49, 0.01, 2.34], [10.11, 10.97, 2.58], [1.24, 2.87, 10.9], [0.11, 2.78, 4.93], [2.95, 9.38, 5.67], [9.11, 7.29, 1.94], [10.94, 5.54, 0.49], [5.81, 3.82, 1.06], [11.02, 4.81, 3.82], [7.39, 8.84, 1.95], [4.35, 2.89, 10.9], [1.89, 1.81, 1.74], [1.79, 10.26, 1.07], [8.1, 4.36, 0.57], [10.58, 8.6, 0.65], [11.12, 1.19, 8.61], [2.63, 2.44, 4.92], [6.04, 1.82, 2.34], [9.76, 9.83, 9.29], [10.15, 0.24, 5.54], [8.5, 1.21, 9.98], [10.16, 4.07, 9.63], [1.76, 9.78, 9.25], [5.26, 6.61, 10.2], [0.52, 8.94, 4.76], [6.42, 4.64, 6.56], [6.63, 8.67, 8.52], [4.25, 10.43, 7.65], [5.92, 2.97, 4.83], [8.8, 4.47, 2.95], [8.78, 2.27, 3.76], [4.95, 8.82, 4.52], [8.91, 9.17, 6.46], [5.28, 7.8, 2.41], [7.43, 11.32, 7.23], [1.55, 0.2, 3.86], [4.69, 5.97, 1.05], [4.54, 0.45, 5.29], [9.0, 2.78, 7.1], [2.74, 0.82, 9.64], [6.5, 7.31, 6.25], [2.17, 7.56, 0.53], [9.36, 6.54, 4.21], [7.59, 9.3, 11.12], [8.96, 5.96, 7.28], [8.69, 7.01, 10.26], [5.48, 11.24, 10.54], [4.18, 9.01, 0.73], [10.25, 2.61, 1.15], [3.83, 8.44, 9.82], [5.72, 1.88, 8.18], [1.0, 3.3, 7.91], [1.62, 5.25, 9.18], [11.22, 9.5, 6.94], [0.1, 7.08, 9.35], [4.49, 4.54, 9.2], [7.24, 11.18, 4.14], [11.41, 0.14, 11.24]]}}, "density": {"method": "It's an input.", "g_per_cm3": 2.42}, "pressure": {"method": "The static pressure at that density, in r²SCAN+rVV10 by our DFT code.", "known_error": "It was within 1.5 GPa of VASP's in 19 films. It depends on the quench, and isn't a prediction of a deposited film's stress.", "gpa": -7.3}, "thermal_conductivity": {"method": "Calculated by the harmonic theory of Allen and Feldman, in r²SCAN+rVV10 without spin, by our plane-wave PAW DFT code. That relaxed the cell's atoms again at its volume, to 0.003 eV/Å, and found its force constants by perturbation theory, at 500 eV and the k-point (¼, ¼, ¼). They were interpolated to 4×4×4 wavevectors, with the long-ranged forces of the Born charges. A mode's diffusivity sums its couplings to the others by the heat flux, and we gave that sum's delta function a Gaussian's standard deviation of 1.5 meV, which is four spacings of the lower half of the modes. The modes have Bose–Einstein statistics, and the structure is frozen at every temperature. Anharmonicity, the long free paths of sound waves, any electrons' heat and a film's interfaces are left out.", "known_error": "It failed its check, and can read far too low. For 17 films of silicon nitride, silicon and carbon at room temperature, it gave a median 0.7 of the measured value, and 0.4 to 1.0 for eight in ten. It told them apart no better than one constant does. Hydrogenated silicon came out at a third of the measured value, and a bulk diamond-like carbon at under a tenth. Three carbon films read 0.8 to 1.5 at room temperature, and 0.4 to 0.9 at 100 K.", "cautions": ["Some of these results are doubtful; see the notes after them."], "at_300_k_w_per_m_k": 0.907, "along_x_y_and_z_at_300_k_w_per_m_k": [0.944, 0.836, 0.941], "by_temperature_w_per_m_k": {"100 K": 0.406, "150 K": 0.613, "200 K": 0.752, "250 K": 0.844, "300 K": 0.907, "400 K": 0.982, "500 K": 1.02, "600 K": 1.05}, "notes_on_the_results": {"cautions": ["In this cell, halving or doubling the Gaussian changes the value at 100 K by 17%."]}}, "dielectric_response": {"method": "Perturbation theory in r²SCAN+rVV10 by our DFT code, on a shifted 2×2×2 mesh, with the ions' part from the harmonic modes at Γ. One soft mode can dominate that part in a cell.", "known_error": "These weren't checked against measurements, and defect levels in a quenched cell's gap can inflate them. In 16 cells the electronic constant was a median 7% above that of a method in VASP, and the static one 11%.", "electronic_dielectric_constant": 11.9, "static_dielectric_constant": 17.9, "mean_born_charges_e": {"C": -2.98, "Si": 1.98}}, "notes_on_the_results": {"remarks": ["The cells that count have small voids, as 2% of their volume lies over 2.5 Å from any atom."]}, "run_times": ["r²SCAN+rVV10 relaxation, perturbation theory with a field and Allen–Feldman sums in our DFT code (100 atoms): 656 s on 16 vCPUs (AMD EPYC)."]}